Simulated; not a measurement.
{"formula": "Rb2CuHgF6", "space_group": "I4/mmm", "property": "refractive index and optical absorption", "method": {"name": "r²SCAN by independent particles, moved to HSE06's gap, without excitons, local fields, phonons or spin–orbit coupling", "program": "dft", "known_error": "We have no test on magnets, and in our tests on 54 other crystals with direct gaps over 1.2 eV, it missed the refractive index measured below the gap by 3% on average."}, "notes": ["The onsets share the error of HSE06's gap. In our tests on 44 magnetic insulators of 3d metals, HSE06 missed the measured gap, mostly an edge of absorption, by 0.7 eV on average, and was usually too wide.", "Coordinates of k are in the reciprocal axes of the conventional cell.", "The remaining notes are on the crystal's structure and ground state.", "r²SCAN can choose the wrong magnetic order, or give one to a crystal that really has none."], "caution": "Some of these results are doubtful; see the notes after them.", "values": {"refractive_index_at_long_wavelengths": 1.61, "electronic_permittivity": 2.6, "refractive_index_at_589_nm": 1.64, "refractive_index_at_589_nm_by_polarisation": {"across c": 1.62, "along c": 1.7}, "birefringence_at_long_wavelengths": 0.065, "birefringence_at_589_nm": 0.085, "abbe_number": 22, "onset_of_direct_absorption_at_1_per_μm_eV": 3.66, "onset_above_band_gap_eV": 0.05, "onset_of_direct_absorption_at_10_per_μm_eV": 3.77, "direct_absorption_at_589_nm_per_μm": 0, "efficiency_of_an_ideal_solar_cell_0.5_μm_thick_by_direct_absorption_percent": 0.7}, "structure": {"cell": {"a": 6.086, "c": 8.817}, "sites": [["Rb", "4d", 0, 0.5, 0.25], ["Cu", "2a", 0, 0, 0], ["Hg", "2b", 0, 0, 0.5], ["F", "4e", 0, 0, 0.2595], ["F", "8h", 0.2216, 0.2216, 0]], "relaxed_in": "r²SCAN", "starting_structure": "a calculated one from the Open Quantum Materials Database"}, "ground_state": {"method": "r²SCAN", "program": "dft", "energy_above_hull_meV_per_atom": 0, "magnetic_order": "ferromagnetic", "kind_of_order_is_decided_in_this_method": false}, "notes_on_the_results": {"notes": ["Every transition is moved up by 2.34 eV, which makes the least direct gap 3.66 eV, as in HSE06. The band gap in HSE06 is 3.61 eV, and without a phonon or the flip of a spin nothing is absorbed between the two.", "The transition across r²SCAN's least direct gap, at the zone-boundary point k = (0.5, 0.5, 0.5), is weak: its Kane energy 2|p|²/m is 0.50 eV, as a mean over polarisations (0.00 across c and 1.5 along c). No transition at that point up to 3.0 eV higher has a mean Kane energy of 1 eV.", "Some polarisation reaches 1 per μm at 3.66 eV, and at 3.83 eV all of them do, a spread of 0.17 eV. By axis, it is first reached at 3.83 eV across c and 3.66 eV along c.", "Up to 11 eV, the mean ε₂, smoothed by 0.1 eV, has 5 peaks, of which the lowest in energy and the most prominent are 1.8 at 4.0 eV, 1.9 at 6.4 eV, 0.89 at 8.5 eV and 1.3 at 10.4 eV.", "The shift exceeds the gap that it corrects, so the strength of the absorption near the edge is uncertain. Where that absorption is strong, the index is uncertain too, even at long wavelengths. In a magnet one shift for all transitions is crude, and those within an ion's own shell, which colour many such crystals, are missing. If p, d or f levels of Hg form a band edge, spin–orbit coupling mixes them, which can brighten a weak or forbidden transition, though not one that parity forbids, and can shrink the spread between polarisations.", "The remaining notes are on the crystal's structure and ground state.", "The crystal's relaxation began in space group Fm-3m with 10 atoms in the primitive cell, and didn't keep that symmetry.", "The gap depends on the magnetic order: on the k-points of the final runs in r²SCAN, an order with opposed spins at +0.8 meV per Cu has a gap about 0.3 eV wider than the given order's.", "Without a U, the gap in r²SCAN of a compound with moments on an open d shell can be several times too narrow."]}, "run_times": {"this_property": ["HSE06 single point with band energies (10 atoms, 75 k-points, bands at 4 k-points, spin-polarised): 38 s on 16 vCPUs (Intel Xeon).", "r²SCAN single point with independent-particle optics (10 atoms, 6×6×6 k-mesh, 84 bands, k·p interpolation between the k-points, spin-polarised): 94 s on 4 vCPUs (Intel Xeon).", "r²SCAN single point with independent-particle optics (10 atoms, 6×6×6 k-mesh, 1 k-point for the optics, 14 empty bands, spin-polarised): 65 s on 4 vCPUs (Intel Xeon).", "Together these used 21 vCPU-minutes."]}}